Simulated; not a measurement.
{"formula": "GdInO3", "space_group": "Pnma", "property": "Bader charges", "method": {"name": "r²SCAN, with Bader's analysis of the density", "program": "our DFT code", "known_error": "In our tests on over 100 crystals, our DFT code's and VASP's mean charges of an element differed by 0.01 e in the median, and by about 0.3 e at most, in perchlorates, where our DFT code's match a calculation with all the electrons."}, "notes": ["A Bader charge is not an oxidation state: in a salt it's usually smaller, and in an alloy it also counts how the atoms share the space.", "Our own script averages the atoms' charges, and gives any maximum of the density on a bond between two like atoms of a non-metal or metalloid to those atoms.", "The remaining notes are on the crystal's structure and ground state.", "The gap in r²SCAN is typically 20 to 30% too narrow, by our tests.", "r²SCAN can choose the wrong magnetic order, or give one to a crystal that really has none."], "caution": "The crystal's structure or ground state is in some doubt; see the notes after the results.", "structure": {"cell": {"a": 5.863, "b": 8.125, "c": 5.542}, "sites": [["Gd", "4c", 0.0637, 0.25, 0.4786], ["In", "4a", 0, 0, 0], ["O", "4c", 0.4379, 0.25, 0.6361], ["O", "8d", 0.1919, 0.5704, 0.6879]], "relaxed_in": "r²SCAN", "starting_structure": "a guess, made by putting other elements into a known structure and scaling its cell"}, "values": {"mean_charges_e": {"Gd": 2.16, "In": 1.94, "O": -1.37}, "mean_basin_volumes_Å3": {"Gd": 14.6, "In": 11.3, "O": 13.4}}, "ground_state": {"method": "r²SCAN", "program": "our DFT code", "energy_above_hull_meV_per_atom": 26, "magnetic_order": "antiferromagnetic", "kind_of_order_is_decided_in_this_method": false}, "notes_on_the_results": {"notes": ["The remaining notes are on the crystal's structure and ground state.", "The crystal lies 26 meV per atom above another structure of this formula, a measured one (COD 7237332) in space group P6_3cm.", "The magnetic order is undecided, since the lowest states are too close to rank with confidence."]}, "run_times": {"this_property": ["Our DFT code, r²SCAN single point with Bader charges (20 atoms, 150 k-points, spin-polarised): 41 s on 16 vCPUs (AMD EPYC)."]}}